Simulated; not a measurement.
{"subject": "Diffusion of P along the coincidence interface of Cu(001) with TiN(001)", "series": ["Solutes and the host's own atoms diffusing along the coincidence interface of Cu(001) with TiN(001), in which the moving element changes", "Diffusion of P along interfaces of Cu (fcc), in which the liner or cap changes"], "method": "Plane-wave PAW r²SCAN, at a cutoff of 510 eV, with no spin–orbit coupling, zero-point energy, tunnelling or entropy. The periodic cell has 177 sites and one defect, 9.1 Å from its images. Its size is fixed, as are the atoms at its second interface, 15.0 Å away through the Cu and 8.7 Å on the other side. The perfect crystal's cell has 108 sites, and meshes that are about as dense. A learned potential proposed the defect's forms and the hops between them, some of several atoms at once, from 4.5 Å into the Cu, where heights are negative, to 1.0 Å beyond the interface. The guest wasn't tried on the sites of the TiN or inside that, where it may lie lower. An optimiser of ours then relaxed on r²SCAN's forces the forms that might be lowest, and the forms and saddles of the lowest routes, aiming at 0.03 eV/Å, on 5 k-points and with a Gaussian smearing of 0.25 eV. Those runs had no spin. It passed by those of the host's hops that the potential, corrected by the case's DFT results, put about 0.3 eV or more under their route's top. Hops in which atoms pass from site to site in a ring round the cell were left out. Each relaxed hop was traced from end to end, in steps that move no atom by more than about 1 Å, so a short one may have no points but its ends and its top. No frequencies were calculated. Each energy is a single point on 30 k-points, with a search for lower electronic states, extrapolated from a smearing of 0.15 eV. There the program solves a few k-points and interpolates to the rest, and the search's trials take a coarser mesh. The other methods are such single points on r²SCAN's deciding structures, on 30 k-points, scaled to their own volume of Cu: PBEsol (480 eV, lengths × 0.9964) and RPBE (480 eV, lengths × 1.0269). Lengths, charges and moments are r²SCAN's. A route is a chain of hops that carries P on without end, at least partly along the named direction, and its migration barrier is its highest point over that defect's lowest form. A guest and its vacancy or extra atom travel together, within about half the cell's width, so routes on which they part are left out. Each activation energy counts from the lowest state in its own cell, so where the interface binds the mover it can have a higher one than the crystal and still carry more. An activation energy adds the cost of forming that defect from the lowest state of P in the same cell, with the host's atoms taken from or given to the perfect crystal.", "known_errors": "In random cases without a gap, a second search, twice as hard and on another potential, changed the easiest direction's value by 0.03 eV on average (2% of the mean value), and by over 0.1 eV in 4 of 32, and the other direction's by 0.02 eV on average (1% of the mean value), and by over 0.1 eV in 3 of 32. In tests, mostly of metals' grain boundaries, a new search in a cell of about twice the area changed the easiest direction's value by 0.15 eV on average (8% of the mean value), and by over 0.1 eV in 7 of 12, and the other direction's by 0.13 eV on average (6% of the mean value), and by over 0.1 eV in 3 of 11. One ordered boundary or interface at 0 K isn't a real one, which is more disordered and has many routes.", "lab_check": "This sort missed its lab check, of activation energies along wires' interfaces. Differences between liners or caps were off by 0.39 eV, or 128% of their measured size. Real liners and caps are often amorphous, and ours are crystals.", "clean_interface": {"method": "r²SCAN", "surface_cells_of_wire_and_partner": [13, 9], "angle_between_their_shortest_lattice_vectors_deg": 33.7, "wire_strain_percent": 0, "partner_principal_strains_percent": [1.5, 1.5], "wire_thickness_A": 15.0, "partner_thickness_A": 8.6, "wire_atoms_in_a_full_layer": 13, "wire_atoms_added_at_the_interface": 1, "wires_outer_layers": [{"atoms": 14, "spacing_from_the_partners_first_layer_A": 2.32}], "pairs_across_the_interface": {"Cu-N": {"shortest_A": 1.99, "within_2.44_A": {"pairs_per_nm2": 7.2, "mean_A": 2.01}}, "Cu-Ti": {"shortest_A": 2.67, "within_3.5_A": {"pairs_per_nm2": 45.7, "mean_A": 2.96}}}, "work_of_separation_J_m2": 1.44, "parted_face": "The faces keep the interface's own arrangement or number of atoms, so they aren't both perfect.", "work_of_adhesion_against_a_perfect_face_J_m2": 1.32, "work_of_parting_one_layer_within_the_wire_J_m2": 2.85, "found_by": "learned potentials' searches over translations and the number of the wire's atoms, with the lowest forms relaxed in r²SCAN. The orientation and termination were chosen, and the interface was kept sharp."}, "in_the_perfect_crystal": [{"defect": "P on a site", "searched": {"PET-MAD": {"starts": 5, "forms": 1}, "r²SCAN": {"forms": 1}}, "forms": [{"form": "A", "P": {"neighbours_A": {"Cu": [2.53, 2.53, 2.53, 2.53, 2.53, 2.53, 2.53, 2.53, 2.53, 2.53, 2.53, 2.53]}, "next_atom_beyond_those_A": 3.6, "Voronoi_volume_A3": 11.4, "from_the_nearest_Cu_site_A": 0.0, "Bader_charge_e": -0.57}, "over_the_lowest_form_eV": {"r²SCAN": 0.0}}], "lowest_form_over_the_lowest_state_of_P_here_eV": {"r²SCAN": 0.0, "PBEsol": 0.0, "RPBE": 0.0}}, {"defect": "P in place of Cu, with one Cu vacancy", "searched": {"PET-MAD": {"starts": 20, "forms": 5, "paths": 9}, "r²SCAN": {"forms": 1, "paths": 2}}, "forms": [{"form": "A", "P": {"neighbours_A": {"Cu": [2.48, 2.48, 2.48, 2.48, 2.5, 2.53, 2.53, 2.53, 2.53, 2.53, 2.54]}, "next_atom_beyond_those_A": 3.59, "Voronoi_volume_A3": 12.0, "from_the_nearest_Cu_site_A": 0.01, "Bader_charge_e": -0.57}, "emptiest_Cu_site_before_it_was_emptied": {"neighbours_A": {"Cu": [2.53, 2.53, 2.53, 2.53, 2.53, 2.53, 2.53, 2.53, 2.53, 2.53, 2.53, 2.53]}, "next_atom_beyond_those_A": 3.58, "Voronoi_volume_A3": 11.4}, "nearest_atom_to_that_site_now_A": 2.47, "P_to_that_A": 2.52, "over_the_lowest_form_eV": {"r²SCAN": 0.0}}], "lowest_form_over_the_lowest_state_of_P_here_eV": {"r²SCAN": 0.88, "PBEsol": 1.01, "RPBE": 0.78}, "main_hops": [{"hop": 1, "between_forms": ["A", "A"], "atoms_that_move_A": [["P", 2.52]], "P_at_the_top": {"neighbours_A": {"Cu": [2.25, 2.25, 2.26, 2.26]}, "next_atom_beyond_those_A": 2.73, "Voronoi_volume_A3": 14.1, "Bader_charge_e": -0.41}, "top_over_its_two_ends_eV": {"r²SCAN": [0.6, 0.6]}, "top_over_the_lowest_form_eV": {"r²SCAN": 0.6}}, {"hop": 2, "between_forms": ["A", "A"], "atoms_that_move_A": [["Cu", 2.42]], "Cu_at_the_top": {"neighbours_A": {"P": [2.25], "Cu": [2.34, 2.36, 2.37, 2.68, 2.68, 2.79, 2.79]}, "next_atom_beyond_those_A": 3.22, "Voronoi_volume_A3": 14.4, "Bader_charge_e": 0.15}, "top_over_its_two_ends_eV": {"r²SCAN": [0.62, 0.62]}, "top_over_the_lowest_form_eV": {"r²SCAN": 0.62}}], "lowest_route_in_any_direction": {"hops_in_a_repeat": 4, "repeat_A": 2.53, "highest_hop": 2, "migration_barrier_eV": {"r²SCAN": 0.62, "PBEsol": 0.63, "RPBE": 0.51}}}, {"defect": "P as an interstitial, or on a site beside an interstitial Cu atom", "searched": {"PET-MAD": {"starts": 59, "forms": 5, "paths": 168}, "r²SCAN": {"forms": 1, "paths": 2, "further_tops_looked_at": 1}}, "forms": [{"form": "A", "P": {"neighbours_A": {"Cu": [2.06, 2.15, 2.15, 2.15, 2.16, 2.39]}, "next_atom_beyond_those_A": 2.72, "Voronoi_volume_A3": 9.7, "from_the_nearest_Cu_site_A": 1.21, "Bader_charge_e": -0.43}, "host_atoms_well_off_their_sites": 1, "over_the_lowest_form_eV": {"r²SCAN": 0.0}}], "lowest_form_over_the_lowest_state_of_P_here_eV": {"r²SCAN": 2.29, "PBEsol": 2.42, "RPBE": 1.87}, "main_hops": [{"hop": 1, "between_forms": ["A", "A"], "atoms_that_move_A": [["P", 1.71], ["Cu", 1.21]], "P_at_the_top": {"neighbours_A": {"Cu": [2.02, 2.02, 2.27, 2.28, 2.28, 2.28]}, "next_atom_beyond_those_A": 2.79, "Voronoi_volume_A3": 9.8, "Bader_charge_e": -0.4}, "top_over_its_two_ends_eV": {"r²SCAN": [0.63, 0.63]}, "top_over_the_lowest_form_eV": {"r²SCAN": 0.63}}], "lowest_route_in_any_direction": {"hops_in_a_repeat": 2, "repeat_A": 2.53, "highest_hop": 1, "migration_barrier_eV": {"r²SCAN": 0.63, "PBEsol": 0.64, "RPBE": 0.55}}}], "at_the_interface": [{"defect": "P on a site", "searched": {"PET-MAD": {"starts": 30, "forms": 14}, "r²SCAN": {"forms": 2}}, "forms": [{"form": "A", "P": {"height_A": -1.48, "neighbours_A": {"Cu": [2.27, 2.28, 2.33, 2.43, 2.51, 2.56, 2.64, 2.68], "Ti": [2.62]}, "next_atom_beyond_those_A": 3.0, "Voronoi_volume_A3": 12.2, "from_the_nearest_Cu_site_A": 0.17, "Bader_charge_e": -0.74}, "over_the_lowest_form_eV": {"r²SCAN": 0.0}}, {"form": "B", "P": {"height_A": -1.53, "neighbours_A": {"Cu": [2.27, 2.31, 2.34, 2.36, 2.39, 2.41, 2.62, 2.65, 2.88], "Ti": [2.62]}, "next_atom_beyond_those_A": 3.31, "Voronoi_volume_A3": 11.4, "from_the_nearest_Cu_site_A": 0.04, "Bader_charge_e": -0.78}, "over_the_lowest_form_eV": {"r²SCAN": 0.0}}], "lowest_form_over_the_lowest_state_of_P_here_eV": {"r²SCAN": 0.0, "PBEsol": 0.0, "RPBE": 0.0}}, {"defect": "P in place of Cu, with one Cu vacancy", "searched": {"PET-MAD": {"starts": 292, "forms": 268, "paths": 378}, "r²SCAN": {"forms": 30, "paths": 13, "further_tops_looked_at": 7}}, "forms": [{"form": "A", "P": {"height_A": -1.48, "neighbours_A": {"Cu": [2.26, 2.27, 2.34, 2.46, 2.48, 2.56, 2.57, 2.57], "Ti": [2.61]}, "next_atom_beyond_those_A": 3.15, "Voronoi_volume_A3": 12.1, "from_the_nearest_Cu_site_A": 0.16, "Bader_charge_e": -0.78}, "emptiest_Cu_site_before_it_was_emptied": {"height_A": -1.56, "neighbours_A": {"Cu": [2.34, 2.36, 2.4, 2.42, 2.43, 2.45, 2.57, 2.57, 2.81], "Ti": [2.69]}, "next_atom_beyond_those_A": 3.22, "Voronoi_volume_A3": 11.8}, "nearest_atom_to_that_site_now_A": 2.04, "P_to_that_A": 2.95, "over_the_lowest_form_eV": {"r²SCAN": 0.0}}, {"form": "B", "P": {"height_A": -1.53, "neighbours_A": {"Cu": [2.3, 2.33, 2.37, 2.4, 2.42, 2.45, 2.45, 2.48], "Ti": [2.6]}, "next_atom_beyond_those_A": 3.24, "Voronoi_volume_A3": 11.5, "from_the_nearest_Cu_site_A": 0.26, "Bader_charge_e": -0.81}, "emptiest_Cu_site_before_it_was_emptied": {"height_A": -1.44, "neighbours_A": {"Cu": [2.35, 2.36, 2.41, 2.51, 2.51, 2.59, 2.61, 2.69, 2.81], "Ti": [2.67]}, "next_atom_beyond_those_A": 3.06, "Voronoi_volume_A3": 12.7}, "nearest_atom_to_that_site_now_A": 1.65, "P_to_that_A": 2.98, "host_atoms_well_off_their_sites": 1, "over_the_lowest_form_eV": {"r²SCAN": 0.05}}, {"form": "C", "P": {"height_A": -1.52, "neighbours_A": {"Cu": [2.28, 2.28, 2.37, 2.38, 2.42, 2.43, 2.49, 2.62, 2.93], "Ti": [2.59]}, "next_atom_beyond_those_A": 3.36, "Voronoi_volume_A3": 11.4, "from_the_nearest_Cu_site_A": 0.09, "Bader_charge_e": -0.82}, "emptiest_Cu_site_before_it_was_emptied": {"height_A": -1.56, "neighbours_A": {"Cu": [2.34, 2.36, 2.4, 2.42, 2.43, 2.45, 2.57, 2.57, 2.81], "Ti": [2.69]}, "next_atom_beyond_those_A": 3.22, "Voronoi_volume_A3": 11.8}, "nearest_atom_to_that_site_now_A": 2.05, "P_to_that_A": 3.24, "over_the_lowest_form_eV": {"r²SCAN": 0.06}}, {"form": "D", "P": {"height_A": -1.53, "neighbours_A": {"Cu": [2.3, 2.33, 2.36, 2.39, 2.42, 2.44, 2.46, 2.57], "Ti": [2.61]}, "next_atom_beyond_those_A": 3.23, "Voronoi_volume_A3": 11.6, "from_the_nearest_Cu_site_A": 0.26, "Bader_charge_e": -0.8}, "emptiest_Cu_site_before_it_was_emptied": {"height_A": -1.44, "neighbours_A": {"Cu": [2.35, 2.36, 2.41, 2.51, 2.51, 2.59, 2.61, 2.69, 2.81], "Ti": [2.67]}, "next_atom_beyond_those_A": 3.06, "Voronoi_volume_A3": 12.7}, "nearest_atom_to_that_site_now_A": 1.64, "P_to_that_A": 4.54, "host_atoms_well_off_their_sites": 1, "over_the_lowest_form_eV": {"r²SCAN": 0.11}}, {"form": "E", "P": {"height_A": -3.23, "neighbours_A": {"Cu": [2.25, 2.31, 2.34, 2.38, 2.41, 2.44, 2.51, 2.57, 2.72, 2.94]}, "next_atom_beyond_those_A": 3.36, "Voronoi_volume_A3": 11.5, "from_the_nearest_Cu_site_A": 0.39, "Bader_charge_e": -0.55}, "emptiest_Cu_site_before_it_was_emptied": {"height_A": -1.56, "neighbours_A": {"Cu": [2.34, 2.36, 2.4, 2.42, 2.43, 2.45, 2.57, 2.57, 2.81], "Ti": [2.69]}, "next_atom_beyond_those_A": 3.22, "Voronoi_volume_A3": 11.8}, "nearest_atom_to_that_site_now_A": 1.86, "P_to_that_A": 2.49, "host_atoms_well_off_their_sites": 3, "over_the_lowest_form_eV": {"r²SCAN": 0.87}}], "lowest_form_over_the_lowest_state_of_P_here_eV": {"r²SCAN": 0.08, "PBEsol": 0.11, "RPBE": 0.15}, "main_hops": [{"hop": 1, "between_forms": ["E", "one that isn't listed"], "atoms_that_move_A": [["P", 2.51], ["Cu", 1.84]], "P_at_the_top": {"height_A": -3.34, "neighbours_A": {"Cu": [2.27, 2.28, 2.35, 2.35, 2.38, 2.44, 2.46, 2.49, 2.77, 2.92]}, "next_atom_beyond_those_A": 3.36, "Voronoi_volume_A3": 11.3, "Bader_charge_e": -0.56}, "top_over_the_lowest_form_eV": {"r²SCAN": 1.14}}, {"hop": 2, "between_forms": ["E", "D"], "atoms_that_move_A": [["P", 2.41], ["Cu", 1.95]], "P_at_the_top": {"height_A": -2.52, "neighbours_A": {"Cu": [2.19, 2.23, 2.27, 2.29, 2.46, 2.49, 2.72]}, "next_atom_beyond_those_A": 3.0, "Voronoi_volume_A3": 12.9, "Bader_charge_e": -0.5}, "top_over_its_two_ends_eV": {"r²SCAN": [0.33, 1.09]}, "top_over_the_lowest_form_eV": {"r²SCAN": 1.2}}], "lowest_route_along_[110]": {"highest_hop": 2, "migration_barrier_eV": {"r²SCAN": 1.2, "PBEsol": 1.11, "RPBE": 1.03}}, "lowest_route_along_[-110]": {"highest_hop": 2, "migration_barrier_eV": {"r²SCAN": 1.2, "PBEsol": 1.11, "RPBE": 1.03}}}, {"defect": "P as an interstitial, or on a site beside an interstitial Cu atom", "searched": {"PET-MAD": {"starts": 246, "forms": 61, "paths": 272}, "r²SCAN": {"forms": 7, "paths": 8, "further_tops_looked_at": 1}}, "forms": [{"form": "A", "P": {"height_A": -1.46, "neighbours_A": {"Cu": [2.24, 2.24, 2.25, 2.25, 2.61, 2.62, 2.68, 2.69], "Ti": [2.59]}, "next_atom_beyond_those_A": 3.31, "Voronoi_volume_A3": 11.9, "from_the_nearest_Cu_site_A": 1.28, "Bader_charge_e": -0.67}, "host_atoms_well_off_their_sites": 2, "over_the_lowest_form_eV": {"r²SCAN": 0.0}}, {"form": "B", "P": {"height_A": -1.44, "neighbours_A": {"Cu": [2.18, 2.28, 2.33, 2.34, 2.36, 2.44, 2.45, 2.88], "Ti": [2.58]}, "next_atom_beyond_those_A": 3.24, "Voronoi_volume_A3": 11.2, "from_the_nearest_Cu_site_A": 0.69, "Bader_charge_e": -0.74}, "Cu_atom_farthest_off_a_site": {"height_A": -1.45, "neighbours_A": {"Cu": [2.31, 2.31, 2.34, 2.35, 2.57, 2.57, 2.63, 2.65], "Ti": [2.58]}, "next_atom_beyond_those_A": 3.2, "Voronoi_volume_A3": 12.3, "from_the_nearest_Cu_site_A": 1.26}, "P_to_that_A": 4.39, "host_atoms_well_off_their_sites": 3, "over_the_lowest_form_eV": {"r²SCAN": 0.07}}, {"form": "C", "P": {"height_A": -1.43, "neighbours_A": {"Cu": [2.14, 2.23, 2.29, 2.32, 2.33, 2.36, 2.6], "Ti": [2.57]}, "next_atom_beyond_those_A": 2.96, "Voronoi_volume_A3": 11.0, "from_the_nearest_Cu_site_A": 1.21, "Bader_charge_e": -0.73}, "host_atoms_well_off_their_sites": 1, "over_the_lowest_form_eV": {"r²SCAN": 0.23}}, {"form": "D", "P": {"height_A": -2.59, "neighbours_A": {"Cu": [2.16, 2.18, 2.22, 2.23, 2.27, 2.28, 2.31]}, "next_atom_beyond_those_A": 3.15, "Voronoi_volume_A3": 10.9, "from_the_nearest_Cu_site_A": 1.33, "Bader_charge_e": -0.52}, "host_atoms_well_off_their_sites": 2, "over_the_lowest_form_eV": {"r²SCAN": 0.94}}, {"form": "E", "P": {"height_A": -2.47, "neighbours_A": {"Cu": [2.17, 2.18, 2.2, 2.32, 2.33, 2.39, 2.46, 2.47]}, "next_atom_beyond_those_A": 3.06, "Voronoi_volume_A3": 11.2, "from_the_nearest_Cu_site_A": 1.31, "Bader_charge_e": -0.52}, "host_atoms_well_off_their_sites": 2, "over_the_lowest_form_eV": {"r²SCAN": 1.18}}], "lowest_form_over_the_lowest_state_of_P_here_eV": {"r²SCAN": 0.17, "PBEsol": 0.22, "RPBE": 0.04}, "main_hops": [{"hop": 1, "between_forms": ["E", "C"], "atoms_that_move_A": [["P", 2.09], ["Cu", 1.43], ["Cu", 1.21], ["Cu", 0.99]], "P_at_the_top": {"height_A": -2.47, "neighbours_A": {"Cu": [2.17, 2.18, 2.2, 2.32, 2.33, 2.39, 2.46, 2.47]}, "next_atom_beyond_those_A": 3.06, "Voronoi_volume_A3": 11.2, "Bader_charge_e": -0.52}, "top": "Its higher end, as no barrier was found between the two.", "top_over_its_two_ends_eV": {"r²SCAN": [0.0, 0.95]}, "top_over_the_lowest_form_eV": {"r²SCAN": 1.18}}, {"hop": 2, "between_forms": ["E", "D"], "atoms_that_move_A": [["Cu", 2.45]], "Cu_at_the_top": {"height_A": -1.12, "neighbours_A": {"P": [2.28], "Cu": [2.44, 2.49, 2.5, 2.58, 2.62, 2.63, 2.87], "Ti": [2.54], "N": [2.56]}, "next_atom_beyond_those_A": 2.95, "Voronoi_volume_A3": 12.7, "Bader_charge_e": -0.02}, "top_over_its_two_ends_eV": {"r²SCAN": [0.07, 0.3]}, "top_over_the_lowest_form_eV": {"r²SCAN": 1.24}}], "lowest_route_along_[110]": {"hops_in_a_repeat": 8, "repeat_A": {"[110]": 7.59, "[-110]": 5.06}, "highest_hop": 2, "migration_barrier_eV": {"r²SCAN": 1.24, "PBEsol": 1.12, "RPBE": 1.01}}, "lowest_route_along_[-110]": {"hops_in_a_repeat": 8, "repeat_A": {"[110]": 7.59, "[-110]": 5.06}, "highest_hop": 2, "migration_barrier_eV": {"r²SCAN": 1.24, "PBEsol": 1.12, "RPBE": 1.01}}}], "result": {"in the perfect crystal": {"carried_in_r²SCAN_by": "P in place of Cu, with one Cu vacancy", "activation_energy_eV": {"r²SCAN": 1.5, "PBEsol": 1.64, "RPBE": 1.29}}, "along [110]": {"carried_in_r²SCAN_by": "P in place of Cu, with one Cu vacancy", "activation_energy_eV": {"r²SCAN": 1.28, "PBEsol": 1.23, "RPBE": 1.05}}, "along [-110]": {"carried_in_r²SCAN_by": "P in place of Cu, with one Cu vacancy", "activation_energy_eV": {"r²SCAN": 1.28, "PBEsol": 1.23, "RPBE": 1.05}}, "segregation_energy_eV_negative_if_bound": {"r²SCAN": -1.02, "PBEsol": -0.9, "RPBE": -0.89}, "easiest_top_over_the_lowest_state_in_the_perfect_crystal_eV": {"r²SCAN": 0.26, "PBEsol": 0.33, "RPBE": 0.16}, "easiest_direction_less_the_perfect_crystal_eV": {"r²SCAN": -0.22, "PBEsol": -0.41, "RPBE": -0.24}, "agreement": "The methods agree on the sign. In r²SCAN, PBEsol and RPBE the activation energy is lower along the interface. They span 0.19 eV, or 46% of the largest.", "with_the_segregation_energy_counted": {"about": "That difference plus the segregation energy is the change in the activation energy of the flux of P, while it's dilute and in equilibrium with the perfect crystal. A strongly bound one soon fills its sites, and then gains less.", "easiest_direction_less_the_perfect_crystal_eV": {"r²SCAN": -1.24, "PBEsol": -1.31, "RPBE": -1.13}, "agreement": "The methods agree on the sign. In r²SCAN, PBEsol and RPBE that flux has a lower activation energy along the interface. They span 0.18 eV, or 14% of the largest."}, "log10_rates": {"about": "The common logarithm of (kT/h) exp(−E/kT), per second, with that activation energy as E. The prefactor is assumed, and entropies and correlation are left out, so it may be off by a few powers of ten.", "at_100_C": {"easiest direction": {"r²SCAN": -4.4, "PBEsol": -3.7, "RPBE": -1.3, "spread": 3.1}, "perfect crystal": {"r²SCAN": -7.4, "PBEsol": -9.3, "RPBE": -4.5, "spread": 4.8}}, "at_400_C": {"easiest direction": {"r²SCAN": 3.6, "PBEsol": 3.9, "RPBE": 5.3, "spread": 1.7}, "perfect crystal": {"r²SCAN": 1.9, "PBEsol": 0.9, "RPBE": 3.5, "spread": 2.6}}}}, "structures": {"of": "P in place of Cu, with one Cu vacancy, at the interface, relaxed in r²SCAN", "cell_A": [[-7.5849, 5.0566, 0.0], [-5.0566, -7.5849, 0.0], [3.7924, -2.5283, 23.6599]], "interface_at_z_A": 11.83, "symbols": "Ti N Ti N Ti N Ti N Ti N Ti N Ti N Ti N Ti N Cu Cu Cu Cu Cu Cu Cu Cu Cu Cu Cu Cu Cu Ti N Ti N Ti N Ti N Ti N Ti N Ti N Ti N Ti N Ti N Ti N Ti N Ti N Ti N Ti N Ti N Ti N Ti N Ti N Ti N Ti N Ti N Ti N Ti N Ti N Ti N Ti N Cu Cu Cu Cu Cu Cu Cu Cu Cu Cu Cu Cu Cu Cu Cu Cu Cu Cu Cu Cu Cu Cu Cu Cu Cu Cu Cu Cu Cu Cu Cu Cu Cu Cu Cu Cu Cu Cu Cu Cu Cu Cu Cu Cu Cu Cu Cu Cu Cu Cu Cu Cu Cu Cu Cu Cu Cu Cu Cu Cu Cu Cu Cu Cu Cu Cu Cu Cu Cu Cu Cu Cu Cu Cu Cu Cu Cu Cu Cu Cu Cu Cu Cu Cu Cu Cu Cu Cu Cu Cu P", "lowest_form_A": [[10.54, 2.14, 19.23], [12.64, 2.53, 19.19], [7.21, -2.96, 19.23], [9.26, -2.53, 19.24], [8.89, -0.43, 19.23], [10.96, -0.0, 19.24], [13.02, 0.43, 19.23], [10.11, -6.74, 19.23], [9.68, -4.68, 19.23], [11.78, -4.2, 19.31], [11.34, -2.1, 19.23], [13.5, -1.66, 19.32], [8.01, 3.84, 19.24], [10.11, 4.21, 19.23], [4.63, -1.31, 19.24], [6.72, -0.87, 19.32], [6.32, 1.26, 19.27], [8.45, 1.66, 19.31], [6.32, 1.26, 21.86], [13.81, -1.35, 21.41], [8.88, -1.25, 21.75], [8.76, 1.35, 21.41], [8.83, 3.83, 21.75], [11.39, -6.36, 21.75], [11.34, -1.28, 21.75], [11.37, 1.24, 21.68], [6.3, -3.79, 21.67], [6.41, -1.18, 21.41], [13.93, 1.26, 21.67], [8.85, -3.77, 21.68], [11.46, -3.88, 21.41], [4.27, 0.86, 12.98], [6.33, 1.28, 12.97], [5.89, 3.36, 13.02], [8.02, 3.81, 13.03], [2.51, -1.6, 13.0], [4.63, -1.25, 13.02], [6.74, -0.8, 13.01], [8.86, -0.39, 12.93], [8.4, 1.7, 12.91], [10.57, 2.12, 12.93], [10.12, 4.17, 13.01], [7.16, -2.92, 12.97], [9.29, -2.54, 12.94], [11.39, -2.09, 12.96], [10.96, 0.04, 13.0], [13.07, 0.42, 12.97], [12.66, 2.55, 12.99], [9.68, -4.63, 12.98], [6.34, 1.28, 15.1], [8.43, 1.69, 15.04], [8.0, 3.8, 15.08], [10.12, 4.22, 15.03], [4.63, -1.26, 15.07], [6.74, -0.83, 15.05], [8.85, -0.4, 15.06], [10.96, 0.01, 15.01], [10.52, 2.11, 15.07], [12.64, 2.54, 15.02], [7.18, -2.93, 15.06], [9.28, -2.51, 15.01], [11.37, -2.1, 15.06], [5.9, 3.38, 15.06], [13.07, 0.43, 15.06], [2.53, -1.67, 15.03], [9.7, -4.61, 15.08], [4.22, 0.85, 15.04], [8.42, 1.69, 17.18], [10.53, 2.11, 17.18], [10.12, 4.21, 17.16], [7.17, -2.94, 17.18], [6.75, -0.83, 17.17], [8.85, -0.42, 17.18], [10.95, 0.01, 17.14], [13.06, 0.42, 17.18], [12.64, 2.54, 17.15], [9.7, -4.63, 17.19], [9.27, -2.53, 17.15], [11.38, -2.1, 17.19], [13.49, -1.69, 17.18], [8.0, 3.8, 17.2], [10.11, -6.73, 17.16], [4.64, -1.26, 17.2], [11.8, -4.21, 17.18], [6.32, 1.27, 17.23], [7.58, 2.54, 23.44], [15.13, -0.04, 23.44], [10.09, 0.02, 23.45], [10.09, 2.49, 23.4], [5.08, -2.52, 23.45], [12.64, -5.09, 23.44], [12.66, -0.02, 23.4], [12.64, 2.52, 23.43], [7.56, -2.52, 23.41], [7.6, -0.01, 23.44], [10.12, -5.04, 23.4], [10.13, -2.57, 23.45], [12.61, -2.54, 23.44], [5.06, 6.3, 1.57], [7.56, -3.82, 1.56], [7.58, 3.77, 1.56], [2.52, -1.29, 1.56], [2.53, 1.25, 1.58], [10.1, -1.29, 1.58], [10.1, 3.78, 1.56], [5.04, -1.28, 1.56], [5.05, 1.23, 1.58], [5.04, 3.78, 1.59], [7.58, -1.3, 1.58], [7.57, 1.25, 1.58], [10.09, 1.24, 1.58], [6.32, 5.02, 3.36], [1.25, -0.03, 3.37], [8.84, 2.5, 3.37], [8.84, 5.02, 3.36], [3.77, -0.04, 3.38], [3.79, 2.49, 3.38], [11.36, 2.5, 3.36], [6.3, -2.56, 3.36], [6.31, -0.03, 3.38], [6.31, 2.5, 3.38], [8.83, -2.57, 3.38], [8.83, -0.03, 3.38], [11.36, -0.02, 3.37], [2.51, -1.32, 5.17], [2.5, 1.22, 5.18], [10.1, 3.76, 5.18], [5.04, -1.33, 5.17], [5.03, 1.22, 5.16], [5.05, 3.78, 5.16], [7.54, -3.84, 5.17], [7.56, -1.32, 5.16], [7.58, 1.22, 5.17], [7.59, 3.76, 5.18], [10.1, -1.3, 5.15], [10.1, 1.23, 5.16], [12.64, 1.22, 5.15], [3.77, -0.1, 6.92], [3.76, 2.54, 6.93], [6.26, -2.6, 7.03], [6.32, -0.08, 6.94], [6.3, 2.5, 6.92], [6.34, 5.02, 7.02], [8.78, -2.58, 6.96], [8.86, -0.08, 6.95], [8.86, 2.48, 6.95], [8.84, 4.99, 7.05], [11.39, -0.0, 6.96], [11.34, 2.5, 6.99], [8.78, -5.16, 6.94], [5.03, 1.29, 8.62], [5.02, 3.82, 8.83], [7.6, -1.39, 8.84], [7.56, 1.12, 8.68], [7.54, 3.65, 8.72], [2.59, -1.51, 9.18], [10.17, -1.25, 8.75], [10.14, 1.21, 8.77], [10.0, 3.94, 9.32], [5.03, -1.25, 8.73], [12.64, 1.22, 8.8], [7.46, -3.89, 8.82], [10.06, -3.93, 8.52], [6.21, 2.45, 10.46], [13.13, 0.13, 10.95], [8.8, -0.34, 10.87], [4.55, -1.62, 11.07], [3.69, 0.55, 10.42], [11.29, 2.25, 10.72], [6.86, -2.74, 10.96], [6.26, -0.04, 10.42], [8.79, -5.06, 10.54], [9.18, -2.7, 10.3], [11.44, -1.96, 10.94], [7.94, 4.15, 11.06], [8.75, 2.07, 10.35]], "top_of_the_easiest_route_A": [[10.54, 2.14, 19.23], [12.64, 2.53, 19.19], [7.21, -2.96, 19.23], [9.26, -2.53, 19.24], [8.89, -0.43, 19.23], [10.96, -0.0, 19.24], [13.02, 0.43, 19.23], [10.11, -6.74, 19.23], [9.68, -4.68, 19.23], [11.78, -4.2, 19.31], [11.34, -2.1, 19.23], [13.5, -1.66, 19.32], [8.01, 3.84, 19.24], [10.11, 4.21, 19.23], [4.63, -1.31, 19.24], [6.72, -0.87, 19.32], [6.32, 1.26, 19.27], [8.45, 1.66, 19.31], [6.32, 1.26, 21.86], [13.81, -1.35, 21.41], [8.88, -1.25, 21.75], [8.76, 1.35, 21.41], [8.83, 3.83, 21.75], [11.39, -6.36, 21.75], [11.34, -1.28, 21.75], [11.37, 1.24, 21.68], [6.3, -3.79, 21.67], [6.41, -1.18, 21.41], [13.93, 1.26, 21.67], [8.85, -3.77, 21.68], [11.46, -3.88, 21.41], [4.35, 0.88, 13.02], [6.36, 1.27, 13.01], [5.94, 3.36, 13.01], [8.07, 3.81, 13.0], [2.53, -1.65, 13.01], [4.67, -1.24, 13.04], [6.78, -0.86, 13.0], [8.9, -0.4, 12.95], [8.41, 1.68, 12.96], [10.6, 2.11, 12.92], [10.15, 4.22, 13.01], [7.19, -2.93, 12.94], [9.31, -2.51, 12.97], [11.42, -2.09, 12.95], [11.03, 0.02, 13.0], [13.1, 0.42, 12.91], [12.7, 2.59, 12.93], [9.74, -4.63, 12.99], [6.37, 1.27, 15.11], [8.46, 1.69, 15.04], [8.04, 3.8, 15.07], [10.14, 4.22, 15.03], [4.66, -1.25, 15.08], [6.77, -0.84, 15.05], [8.88, -0.41, 15.06], [10.99, 0.01, 15.0], [10.56, 2.12, 15.05], [12.67, 2.54, 14.99], [7.2, -2.94, 15.07], [9.3, -2.51, 15.02], [11.4, -2.1, 15.07], [5.93, 3.38, 15.06], [13.1, 0.44, 15.06], [2.55, -1.68, 15.04], [9.72, -4.61, 15.06], [4.25, 0.86, 15.06], [8.43, 1.69, 17.18], [10.54, 2.11, 17.17], [10.13, 4.21, 17.15], [7.18, -2.94, 17.18], [6.76, -0.84, 17.18], [8.86, -0.42, 17.18], [10.97, 0.01, 17.14], [13.07, 0.43, 17.18], [12.65, 2.53, 17.15], [9.71, -4.63, 17.18], [9.28, -2.53, 17.15], [11.39, -2.1, 17.19], [13.5, -1.68, 17.18], [8.02, 3.79, 17.2], [10.11, -6.74, 17.15], [4.65, -1.26, 17.2], [11.82, -4.2, 17.18], [6.34, 1.27, 17.23], [7.55, 2.55, 23.44], [15.11, -0.03, 23.44], [10.06, 0.02, 23.45], [10.07, 2.49, 23.4], [5.06, -2.52, 23.45], [12.62, -5.09, 23.44], [12.64, -0.02, 23.41], [12.61, 2.52, 23.43], [7.54, -2.52, 23.4], [7.58, -0.01, 23.45], [10.1, -5.04, 23.41], [10.1, -2.57, 23.46], [12.58, -2.55, 23.45], [5.01, 6.31, 1.57], [7.52, -3.82, 1.57], [7.53, 3.77, 1.56], [2.47, -1.29, 1.56], [2.48, 1.25, 1.58], [10.06, -1.28, 1.58], [10.06, 3.78, 1.57], [4.99, -1.28, 1.57], [5.0, 1.23, 1.58], [5.0, 3.78, 1.58], [7.54, -1.3, 1.6], [7.53, 1.26, 1.58], [10.05, 1.24, 1.58], [6.24, 5.03, 3.37], [1.18, -0.03, 3.38], [8.77, 2.5, 3.38], [8.75, 5.02, 3.37], [3.69, -0.04, 3.36], [3.72, 2.5, 3.38], [11.3, 2.49, 3.38], [6.24, -2.57, 3.38], [6.24, -0.03, 3.37], [6.23, 2.51, 3.38], [8.77, -2.58, 3.39], [8.77, -0.03, 3.38], [11.3, -0.02, 3.38], [2.41, -1.31, 5.21], [2.42, 1.2, 5.2], [10.0, 3.75, 5.17], [4.91, -1.31, 5.13], [4.92, 1.22, 5.15], [4.95, 3.78, 5.18], [7.48, -3.86, 5.2], [7.48, -1.31, 5.14], [7.47, 1.25, 5.16], [7.48, 3.78, 5.18], [10.04, -1.31, 5.17], [10.02, 1.22, 5.19], [12.55, 1.23, 5.2], [3.66, -0.12, 7.04], [3.67, 2.43, 7.0], [6.16, -2.54, 6.88], [6.13, -0.07, 6.89], [6.13, 2.51, 6.91], [6.24, 5.04, 7.06], [8.75, -2.56, 6.94], [8.72, -0.07, 6.9], [8.71, 2.52, 6.96], [8.73, 5.01, 7.06], [11.3, -0.05, 7.01], [11.2, 2.48, 7.01], [8.69, -5.14, 7.04], [4.75, 1.1, 9.02], [4.93, 3.62, 8.8], [7.6, -1.24, 8.78], [7.27, 1.2, 8.52], [7.42, 3.7, 8.77], [2.67, -1.41, 9.23], [10.07, -1.34, 8.84], [9.79, 1.15, 8.7], [9.88, 3.74, 9.03], [5.13, -1.37, 8.79], [13.18, 2.31, 10.01], [7.3, -3.67, 8.59], [9.94, -3.94, 8.71], [6.13, 2.48, 10.52], [8.92, -0.41, 10.94], [8.42, 1.94, 10.39], [4.46, -1.25, 11.08], [2.6, 0.41, 11.04], [13.38, -0.05, 10.84], [10.76, 2.24, 10.9], [6.4, -2.73, 10.68], [6.47, 0.02, 10.48], [8.78, -2.77, 10.36], [11.26, -2.25, 10.91], [8.17, 4.21, 11.02], [11.84, 0.67, 9.31]]}, "run_times": ["search for forms and paths on the learned potential PET-MAD, 28 runs (107 to 178 atoms): 2 to 2,527 s each on 8 vCPUs (AMD EPYC, Intel Xeon).", "search for forms and paths on the learned potential PET-MAD, 2 runs (176 to 178 atoms): 3,678 to 3,954 s each on 16 vCPUs (Intel Xeon).", "force constants on the learned potential PET-MAD, from which DFT's optimiser starts, 21 runs (176 to 178 atoms): 60 to 309 s each on 8 vCPUs (AMD EPYC, Intel Xeon).", "r²SCAN relaxations of forms, paths and saddles in the DFT code, 27 runs (176 to 178 atoms): 12 to 144 s each on one H100.", "r²SCAN single point, with a search for lower electronic states, in the DFT code, 22 runs (107 to 178 atoms): 37 to 115 s each on one H100.", "PBEsol stresses of the perfect crystal, for its lattice, in the DFT code (1 atoms): 4 s on 16 vCPUs (AMD EPYC).", "PBEsol single point, with a search for lower electronic states, in the DFT code, 14 runs (107 to 178 atoms): 22 to 51 s each on one H100.", "RPBE stresses of the perfect crystal, for its lattice, in the DFT code (1 atoms): 5 s on 16 vCPUs (AMD EPYC).", "RPBE single point, with a search for lower electronic states, in the DFT code, 14 runs (107 to 178 atoms): 24 to 55 s each on one H100.", "r²SCAN single point, with a search for lower electronic states, in the DFT code (177 atoms): 82 s on one H200.", "PBEsol single point, with a search for lower electronic states, in the DFT code (177 atoms): 43 s on one H200.", "RPBE single point, with a search for lower electronic states, in the DFT code (177 atoms): 40 s on one H200.", "r²SCAN relaxations of forms, paths and saddles in the DFT code, 8 runs (107 to 109 atoms): 103 to 1,361 s each on 8 vCPUs (AMD EPYC, AMD EPYC 9755, Intel Xeon 6975P-C)."]}